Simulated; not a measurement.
{"formula": "EuBi2S4", "space_group": "Pnma", "property": "surface energy and work function", "of": {"face": "(1 0 1)", "termination": "2 S, with Bi at 0.19 Å and Eu at 1.06 Å beneath it as cut"}, "method": {"name": "r²SCAN on a slab", "program": "dft", "known_error": "In our r²SCAN tests on four faces of Fe and Ni, work functions were 0.25 to 1.0 eV too low, and Fe's mean surface energy matched measurement; other magnets' are untested."}, "notes": ["The slab was started in the crystal's magnetic order, and no other was tried at the face.", "The surface stress is rough: in our test on one face of a metal, it went from 0.8 to 1.9 N/m with the mesh and the thickness.", "The moments are sizes, for each element's outermost atoms, however deep those lie. Each is within a sphere whose radius is about 0.4 of its atom's shortest bond, so a change in that bond at the face changes the value by that alone.", "The cut isn't flat, but goes round some atoms.", "The cut breaks 13.1 Bi–S (2.63 to 2.94 Å) and 2.6 Eu–S (3.49 Å) bonds per nm², for the two new faces together.", "The slab is bare and stoichiometric. A learned potential (PET-OMat) chose its cut and starting positions, from which r²SCAN relaxed it, with its middle held. A reconstruction may have been missed, and no other thickness was tried.", "The values leave out spin–orbit coupling.", "The remaining notes are on the crystal's structure and ground state.", "r²SCAN can make the volume of a compound of divalent Eu 5% too small.", "r²SCAN puts europium's filled 4f states too high, so the real gap may be much wider than r²SCAN's.", "r²SCAN can choose the wrong magnetic order, or give one to a crystal that really has none."], "caution": "The crystal's structure or ground state is in some doubt; see the notes after the results.", "structure": {"cell": {"a": 11.653, "b": 4.082, "c": 14.579}, "sites": [["Eu", "4c", 0.2319, 0.25, 0.1533], ["Bi", "4c", 0.3878, 0.25, 0.405], ["Bi", "4c", 0.4356, 0.25, 0.8916], ["S", "4c", 0.1755, 0.25, 0.514], ["S", "4c", 0.2409, 0.25, 0.8005], ["S", "4c", 0.4448, 0.25, 0.59], ["S", "4c", 0.4847, 0.25, 0.2118]], "relaxed_in": "r²SCAN", "starting_structure": "a calculated one from the Materials Project", "slab": {"atoms": 56, "thickness_A": 18.2, "surface_cell": {"a": 4.08, "b": 18.66, "gamma": 90.0}}}, "values": {"surface_energy_J_per_m2": 0.51, "work_function_eV": 4.81, "tensile_surface_stress_averaged_over_directions_N_per_m": 0.9, "outer_atoms_move_out_from_slab_middle_A": {"S": {"least": 0.06, "greatest": 0.32}}, "moment_within_spheres_of_topmost_atoms_μB": {"Eu": 6.63}, "their_moment_within_spheres_in_the_crystal_μB": {"Eu": 6.81}}, "ground_state": {"method": "r²SCAN", "program": "dft", "energy_above_hull_meV_per_atom": 20, "magnetic_order": "ferromagnetic", "kind_of_order_is_decided_in_this_method": false}, "notes_on_the_results": {"notes": ["Another cut of this face gives 0.47 J/m², as the mean of its two sides.", "The remaining notes are on the crystal's structure and ground state.", "Learned potentials relaxed some other structures of this formula and put them higher, and DFT didn't calculate them, so one may still be lower.", "The magnetic order is undecided, since the lowest states are too close to rank with confidence."]}, "run_times": {"this_property": ["The learned potential PET-OMat, first guess at the structure, which DFT may not use (28 atoms): 10 s on 4 vCPUs (Intel Xeon).", "The learned potential PET-OMat, screening and relaxations of candidate slabs, 4 runs: from 73 s (at most 96 atoms, 1 face) to 5.3 min (at most 96 atoms, 12 faces) on 16 vCPUs (Intel Xeon), summing to 11 min.", "r²SCAN relaxation in a fixed cell, 5 runs (spin-polarised, cell with vacuum): from 1.8 min (56 atoms, 18 k-points, 7 steps) to 13 min (56 atoms, 18 k-points, 8 steps) on 16 vCPUs, summing to 25 min.", "r²SCAN single point, 8 runs (spin-polarised): from 1.8 min (28 atoms, 70 k-points, cell with vacuum) to 5.5 min (56 atoms, 42 k-points, cell with vacuum) on 16 vCPUs (Intel Xeon), summing to 27 min.", "Together these used 17 vCPU-hours.", "These runs were for 5 cuts of its faces together."]}}